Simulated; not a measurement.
{"formula": "Rb2ReF6", "space_group": "P-3m1", "property": "magnetic ordering temperature, exchange couplings and magnons", "method": {"name": "r²SCAN fit to collinear orders' energies, with a classical Monte Carlo", "program": "The DFT code and UppASD 6.0.2", "known_error": "On insulators in our tests, it came within a quarter of the measured ordering temperature for 8 of 17, and was mostly too high."}, "notes": ["These values belong to the calculated collinear order, which may well not be the real one, and another order would have others.", "The couplings are from the energies of collinear orders, with the relaxed crystal held. 12 runs were made, in cells of up to 36 atoms. The k-meshes have 16 to 36 points.", "The model leaves out anisotropy, which can hold a collinear order against a small gain.", "The Curie–Weiss temperature is much rougher than an ordering temperature, and can have the wrong sign where couplings compete.", "A coupling's neighbours are the number of such pairs that an atom of its first site has, on average.", "With the same couplings, quantum spins S would have mean-field and Curie–Weiss temperatures (S + 1)/S times as large as these classical ones.", "The values leave out spin–orbit coupling.", "The remaining notes are on the crystal's structure and ground state.", "With spin–orbit coupling a gap in r²SCAN is usually too narrow, so it needn't be nearer the real one than the gap without.", "The magnetic orders were compared without spin–orbit coupling, which is strong on Re, and can change which is lowest.", "r²SCAN can choose the wrong magnetic order, or give one to a crystal that really has none."], "caution": "Some of these results are doubtful; see the notes after them.", "structure": {"cell": {"a": 6.024, "c": 4.723}, "sites": [["Rb", "2d", "1/3", "2/3", 0.2935], ["Re", "1a", 0, 0, 0], ["F", "6i", 0.1586, 0.8414, 0.7762]], "relaxed_in": "r²SCAN", "starting_structure": "a calculated one from the Materials Project"}, "values": {"neel_temperature_K": null, "mean_field_temperature_K": null, "curie_weiss_temperature_K": -5.8, "model_keeps_the_order": false, "magnon_bandwidth_meV": null, "mean_spins_with_what_they_induce_μB": {"Re": 3.0}, "chief_couplings": [{"pair": "Re–Re", "distance_Å": 4.72, "neighbours": 2, "spins": "opposed", "J_meV": -0.22}, {"pair": "Re–Re", "distance_Å": 6.02, "neighbours": 6, "spins": "67% opposed", "J_meV": -0.18}, {"pair": "Re–Re", "distance_Å": 7.65, "neighbours": 12, "spins": "33% opposed", "J_meV": 0.0}]}, "ground_state": {"method": "r²SCAN", "program": "dft", "energy_above_hull_meV_per_atom": 0, "magnetic_order": "antiferromagnetic"}, "notes_on_the_results": {"notes": ["They are fitted to E = −Σ J e·e over pairs of unit vectors, so a positive J favours parallel spins. There are 3 couplings, out to 7.7 Å, which take in those of longer bonds. The fit misses the energies by 0.00 meV per spin, where those energies span 1.1 meV per spin.", "All of one atom's couplings add up to: Re +0.79 meV. In such a sum each counts as positive where it favours this order. In the model, parallel spins lie 1.1 meV per spin above this order, with the structure held.", "Cooled in UppASD, the model ends in a spiral or canted state, 0.09 meV per spin below this order. That gain is 18.1% of the cooled state's energy. In that state the Re–Re pairs at 6.02 Å that are parallel in this order have a mean cosine of −0.50, and the Re–Re pairs at 6.02 Å that are opposed in this order have a mean cosine of −0.50.", "In a classical Monte Carlo (UppASD) the cooled state orders at 2.2 K, against 3.8 K in mean field. Since that state isn't the collinear order that was calculated, neither of its temperatures is given as a value.", "The remaining notes are on the crystal's structure and ground state.", "Without a U, the gap in r²SCAN of a compound with moments on an open d shell can be several times too narrow."]}, "run_times": {"this_property": ["r²SCAN single point, 6 runs (18 atoms, 36 k-points, spin-polarised): 11 to 23 s each on 4 vCPUs (Intel Xeon), summing to 98 s.", "r²SCAN single point, 6 runs (36 atoms, spin-polarised): from 15 s to 28 s (both of those: 20 k-points) on 16 vCPUs (Intel Xeon), summing to 2.1 min.", "UppASD, classical Heisenberg Monte Carlo temperature scan with the model's ground state (2 spins and 20 couplings per cell, supercells of some thousands of spins): 34 s on 16 vCPUs (AMD EPYC).", "Together these used 50 vCPU-minutes."]}}